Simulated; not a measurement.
{"formula": "Li2Ca2Ta3O10", "space_group": "I4/mmm", "property": "electric field gradients and quadrupole couplings", "method": {"name": "r²SCAN", "program": "dft", "known_error": "In our tests on 74 crystals, 83 quadrupole couplings of various elements lay typically 10% from the measured ones, and within 25% four times in five, though small ones can be far off."}, "notes": ["The gradients are for atoms at rest. Vzz is the tensor's principal value of largest size. A coupling is the size of eQVzz/h, for the isotope's tabulated quadrupole moment Q (Stone, IAEA, INDC(NDS)-0833, 2021). A site's number counts its element's sites in the structure's order.", "Spin–orbit coupling is left out, which can move the gradients at and beside Ta. In our tests it moved some heavy elements' by next to nothing, and Bi's in Bi₂Se₃ by over half."], "caution": "Some of these results are doubtful; see the notes after them.", "values": {"sites": {"Li": {"Vzz_1e21_V_per_m2": 0.25, "asymmetry": 0.0, "Vzz_axis": "along c", "isotope": "7Li", "quadrupole_coupling_size_MHz": 0.237, "highest_NQR_line_MHz": 0.119}, "Ca": {"Vzz_1e21_V_per_m2": 0.48, "asymmetry": 0.0, "isotope": "43Ca", "quadrupole_coupling_size_MHz": 0.469, "highest_NQR_line_MHz": 0.1}, "Ta1": {"Vzz_1e21_V_per_m2": -0.09, "asymmetry": 0.0, "isotope": "181Ta", "quadrupole_coupling_size_MHz": 7.07, "highest_NQR_line_MHz": 1.52}, "Ta2": {"Vzz_1e21_V_per_m2": -1.74, "asymmetry": 0.0, "isotope": "181Ta", "quadrupole_coupling_size_MHz": 134, "highest_NQR_line_MHz": 28.6}, "O1": {"Vzz_1e21_V_per_m2": 0.19, "asymmetry": 0.97, "isotope": "17O", "quadrupole_coupling_size_MHz": 0.12, "highest_NQR_line_MHz": 0.032}, "O2": {"Vzz_1e21_V_per_m2": 0.26, "asymmetry": 0.0, "isotope": "17O", "quadrupole_coupling_size_MHz": 0.162, "highest_NQR_line_MHz": 0.049}, "O3": {"Vzz_1e21_V_per_m2": -2.41, "asymmetry": 0.0, "isotope": "17O", "quadrupole_coupling_size_MHz": 1.49, "highest_NQR_line_MHz": 0.448}, "O4": {"Vzz_1e21_V_per_m2": 1.88, "asymmetry": 0.48, "isotope": "17O", "quadrupole_coupling_size_MHz": 1.17, "highest_NQR_line_MHz": 0.336}}}, "structure": {"cell": {"a": 3.951, "c": 26.145}, "sites": [["Li", "4d", 0, 0.5, 0.25], ["Ca", "4e", 0, 0, 0.4152], ["Ta", "2a", 0, 0, 0], ["Ta", "4e", 0, 0, 0.1555], ["O", "4c", 0, 0.5, 0], ["O", "4e", 0, 0, 0.075], ["O", "4e", 0, 0, 0.2272], ["O", "8g", 0, 0.5, 0.1447]], "relaxed_in": "r²SCAN", "starting_structure": "a calculated one from the Materials Project"}, "ground_state": {"method": "r²SCAN", "program": "dft", "energy_above_hull_meV_per_atom": 58, "magnetic_order": "none"}, "notes_on_the_results": {"notes": ["At Ca, Ta1, Ta2, O1, O2, O3 and O4, a coarser mesh of k-points may change the gradient by up to a quarter, or by 0.04 × 10²¹ V/m² where it is small.", "Where the asymmetry is near 1, Vzz's sign and axis say little.", "The remaining notes are on the crystal's structure and ground state.", "Spin–orbit coupling takes the ground state's density of states at the Fermi level from 0.15 to 0.12 per eV per atom."]}, "run_times": {"this_property": ["r²SCAN single point with electric field gradients (17 atoms, 1,024 k-points): 9 s on 16 vCPUs (AMD EPYC).", "r²SCAN single point with electric field gradients (17 atoms, 484 k-points): 23 s on 4 vCPUs (AMD EPYC).", "Together these used 3.9 vCPU-minutes."]}}